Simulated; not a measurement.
{"formula": "LaCu3Ga2", "space_group": "Cmmm", "property": "optical response and colour of a metal", "method": {"name": "r²SCAN", "program": "dft", "known_error": "In our tests on 21 metals, its reflectance near 633 nm missed the measured one by 4 percentage points in the median, but by 19 to 28 in copper, TiN and AuAl₂, and in an earlier test by 38 in VN."}, "notes": ["The spectrum is that of independent particles, without local fields or spin–orbit coupling. The free electrons' damping isn't calculated, but taken as 0.1 eV. The transitions between bands are smeared by 0.1 eV, and their lifetimes, which would smooth peaks and dips, are left out.", "A reflectance is a flat surface's at normal incidence, and the colour is that of its mirror reflection in daylight. They and ε are means over polarisations. The film is free-standing and has that mean ε, and the sunlight is AM1.5G. The sphere is far smaller than the wavelength, and a value for a range is a mean over photon energy.", "r²SCAN puts the filled d bands of Cu too high, so any transitions from them begin too low, in a true metal by some tenths of an eV. r²SCAN misplaces the f levels of La, so the transitions from or to them are unreliable.", "The lowest plasmon is taken as the first energy at which ε₁ rises through zero with an ε₂ under 2, or under 5 if that zero is sharp. The strongest peak of energy loss can lie far higher. Over 8 eV ε₁ often grazes zero, so the plasmon can be many eV wide, and another zero could have counted. Its energy hasn't been tested against measurement."], "values": {"unscreened_plasma_energy_of_free_electrons_eV": 5.37, "least_unscreened_plasma_energy_over_polarisations_eV": 4.99, "polarisation_of_plasmon_and_onset": "along a", "lowest_plasmon_eV": 13.62, "interband_onset_eV": null, "reflectance_percent": {"450 nm": 52, "550 nm": 57, "633 nm": 64, "650 nm": 64}, "permittivity_at_633_nm": {"ε1": -8.5, "ε2": 21}, "interband_ε2": {"0.5 eV": 46, "0.75 eV": 38, "1 eV": 24, "1.25 eV": 22, "1.5 eV": 22, "2 eV": 19, "3 eV": 11, "5 eV": 9.7}, "plasmonic_quality_−ε1/ε2_at_633_nm": 0.41, "colour_CIELAB": {"L*": 80, "a*": 4, "b*": 6, "C*": 7}, "sunlight_absorbed_by_an_opaque_piece_percent": 38, "daylight_through_a_10_nm_film_percent": 28, "width_of_hyperbolic_range_eV": 0.0, "absorption_of_a_small_sphere_in_water_um2_per_um3": {"400 to 700 nm": 19, "700 to 1350 nm": 5.5}, "mean_interband_ε2_from_800_to_2500_nm": 29}, "structure": {"cell": {"a": 5.331, "b": 8.961, "c": 4.175}, "sites": [["La", "2a", 0, 0, 0], ["Cu", "2c", 0.5, 0, 0.5], ["Cu", "4i", 0, 0.3396, 0], ["Ga", "4f", 0.25, 0.25, 0.5]], "relaxed_in": "r²SCAN", "starting_structure": "a guess, made by putting other elements into another crystal's structure, and relaxing or resizing it with learned potentials"}, "ground_state": {"method": "r²SCAN", "program": "dft", "energy_above_hull_meV_per_atom": 14, "magnetic_order": "none"}, "notes_on_the_results": {"notes": ["The free electrons' plasma energy is 5.37 eV (6.1 along a, 5.0 along b and 5.0 along c). The plasmon is given for light polarised along a, where the crystal conducts best. With the transitions between bands, the lowest plasmon lies at 13.62 eV, where that polarisation's ε₁ rises through zero and ε₂, with the free electrons' part, is 0.54.", "Up to 8 eV, the mean ε₂ of the transitions between bands has a local peak of 11 at 4.7 eV. For light polarised along a, the ε₂ of the transitions between bands is already over 1 at 0.3 eV, the lowest energy that is looked at, so no onset is given. A clear window, in which it stays under 1 just above the plasmon, is looked for only where the plasmon lies under 5 eV.", "The absorption of a small sphere of it in water has no strong, clear peak between 0.5 and 5 eV, but rises to 55 μm² per μm³ by 5 eV. The sphere's plasmon needs ε₁ near −3.5 and a small ε₂.", "From 3.40 eV to 4.70 eV, ε₁ is negative for one polarisation and positive for another, and that is the widest of several such stretches. But to count as hyperbolic it has to be larger in size than ε₂ in both, and no such range is 0.05 eV wide. Within that stretch it comes nearest at 4.29 eV, where ε is −1.8 + 11i along a, 1.3 + 10i along b and 1.8 + 11i along c."]}, "run_times": {"this_property": ["r²SCAN single point with independent-particle optics (6 atoms, 576 k-points, 144-point k-mesh for the optics, 92 bands, k·p interpolation between the k-points): 63 s on 4 vCPUs (AMD EPYC)."]}}